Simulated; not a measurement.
{"formula": "ZrTa2NbB4", "space_group": "Pmm2", "property": "Bader charges", "method": {"name": "r²SCAN, with Bader's analysis of the density", "program": "our DFT code", "known_error": "In our tests on over 100 crystals, our DFT code's and VASP's mean charges of an element differed by 0.01 e in the median, and by about 0.3 e at most, in perchlorates, where our DFT code's match a calculation with all the electrons."}, "notes": ["Sites are numbered by element in the order of the structure's list, and are given only where an element's atoms differ by 0.05 e or more.", "A Bader charge is not an oxidation state: in a salt it's usually smaller, and in an alloy it also counts how the atoms share the space.", "Our own script averages the atoms' charges, and gives any maximum of the density on a bond between two like atoms of a non-metal or metalloid to those atoms.", "Electrons between the atoms, as in an electride, count as an atom's unless the density has a maximum there.", "The values leave out spin–orbit coupling."], "values": {"mean_charges_e": {"Zr": 1.49, "Ta": 0.99, "Nb": 1.1, "B": -1.14}, "charges_of_unlike_sites_e": {"Ta1": 1.14, "Ta2": 0.84, "B1": -1.14, "B2": -1.12, "B3": -1.1, "B4": -1.2}, "mean_basin_volumes_Å3": {"Zr": 12.4, "Ta": 14.2, "Nb": 12.9, "B": 10.2}}, "structure": {"cell": {"a": 3.174, "b": 3.329, "c": 8.94}, "sites": [["Zr", "1a", 0, 0, 0], ["Ta", "1c", 0.5, 0, 0.2963], ["Ta", "1d", 0.5, 0.5, 0.7829], ["Nb", "1b", 0, 0.5, 0.5011], ["B", "1a", 0, 0, 0.7008], ["B", "1b", 0, 0.5, 0.2126], ["B", "1c", 0.5, 0, 0.586], ["B", "1d", 0.5, 0.5, 0.104]], "relaxed_in": "r²SCAN", "starting_structure": "a calculated one, made by putting other elements into a structure from the Materials Project or the Crystallography Open Database and relaxing it with the learned potential PET-OMat"}, "ground_state": {"method": "r²SCAN", "program": "our DFT code", "energy_above_hull_meV_per_atom": 26, "magnetic_order": "none"}, "run_times": {"this_property": ["Our DFT code, r²SCAN single point with Bader charges (8 atoms, 880 k-points): 32 s on 4 vCPUs (AMD EPYC)."]}}